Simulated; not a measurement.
{"formula": "NaCuCrS3", "space_group": "P2_1/m", "property": "plasma frequency and Fermi velocity", "method": {"name": "r²SCAN", "program": "The DFT code and BoltzTraP2 26.3.1", "known_error": "In our tests on 28 metals, its plasma frequencies missed the measured ones by 13% in the median and were mostly too high, most of all in the magnets Fe and FeSn, at 1.7 and 2.6 times the measured."}, "notes": ["BoltzTraP2 interpolated the bands from 683 irreducible k-points. The sums over the Fermi surface are at 300 K, without spin–orbit coupling. The plasma frequency is Drude's, unscreened. All electrons are taken to have one mean free path λ, which isn't calculated. Correlations that make electrons heavier are left out.", "These are the figures of the magnetic order that is given, and can change much with that order.", "The remaining notes are on the crystal's structure and ground state.", "Without a U, r²SCAN can turn an insulating sulfide or selenide with moments into a metal, as r²SCAN did GaV₄S₈ in our tests, though most such metals had no gap in HSE06 either.", "r²SCAN can give a metal moments that are too large, or that the real one lacks, and can choose the wrong order."], "caution": "The crystal's structure or ground state is in some doubt; see the notes after the results.", "structure": {"cell": {"a": 7.592, "b": 3.542, "c": 8.624, "beta": 108.97}, "sites": [["Na", "2e", 0.2151, 0.25, 0.2391], ["Cu", "2e", 0.0846, 0.25, 0.6025], ["Cr", "2e", 0.6766, 0.25, 0.1518], ["S", "2e", 0.1137, 0.25, 0.8674], ["S", "2e", 0.5434, 0.25, 0.8589], ["S", "2e", 0.7616, 0.25, 0.4566]], "relaxed_in": "r²SCAN", "starting_structure": "a calculated one from the Alexandria database"}, "values": {"plasma_frequency_eV": 1.68, "rms_fermi_velocity_1e5_m_per_s": 2.5, "resistivity_times_mean_free_path_1e-16_ohm_m2": 46.5, "lowest_plasma_frequency_eV": 0.4, "highest_plasma_frequency_eV": 2.63, "resistivity_times_mean_free_path_along_best_axis_1e-16_ohm_m2": 19.4, "resistivity_times_mean_free_path_along_worst_axis_1e-16_ohm_m2": 530, "spin_polarisation_of_current_percent": 14}, "ground_state": {"method": "r²SCAN", "program": "dft", "energy_above_hull_meV_per_atom": 72, "magnetic_order": "ferromagnetic", "kind_of_order_is_decided_in_this_method": false}, "notes_on_the_results": {"notes": ["The plasma frequency is 2.63 eV along b, 1.18 along [101] and 0.40 at 8° from [10−1], with a root mean square of 1.68.", "The resistivity times λ is 19.4 × 10⁻¹⁶ Ω m² along b, 91.0 along [101] and 530 at 8° from [10−1], with a harmonic mean of 46.5.", "The mean plasma frequency is 1.27 eV for the majority spin and 1.10 eV for the minority spin, which add in squares. In these sums the two spins have 0.22 and 0.10 states per eV and atom, with root-mean-square velocities of 2.26 and 2.96 × 10⁵ m/s. With one relaxation time, the current's spin polarisation is 14%, in favour of the majority spin.", "The remaining notes are on the crystal's structure and ground state.", "The magnetic order is undecided, since the lowest states are too close to rank with confidence."]}, "run_times": {"this_property": ["r²SCAN single point with band energies, 6 runs (12 atoms, 420 k-points, spin-polarised): from 34 s (bands at 96 k-points) to 73 s (bands at 320 k-points) on 16 vCPUs (Intel Xeon), summing to 5.4 min.", "BoltzTraP2, band interpolation and Boltzmann transport, 3 runs (12 atoms, 10 bands): from 3 s (96 irreducible k-points) to 4 s (683 irreducible k-points) on 4 vCPUs (AMD EPYC), summing to 10 s.", "Together these used 87 vCPU-minutes."]}}